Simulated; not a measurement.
{"formula": "C8H12HgN2S2", "space_group": "C2/c", "property": "spin–orbit splittings at the band edges", "method": {"name": "r²SCAN with spin–orbit coupling", "program": "dft", "known_error": "In our tests on 11 semiconductors with no atom heavier than tellurium, r²SCAN's split-off energies were typically 5% under the measured ones (in Carrier and Wei, arXiv:cond-mat/0403409), while its gaps are usually too narrow, and its spin splittings have had only one test against measurement (Sakano et al., arXiv:1205.3005)."}, "notes": ["The bands, and so the gap, were made self-consistent with spin–orbit coupling, with no atom moved.", "The crystal has an inversion, which with time reversal keeps every level twofold, so no band's spins are split.", "Coordinates of k are in the reciprocal axes of the conventional cell.", "The remaining notes are on the crystal's structure and ground state.", "The gap in r²SCAN+rVV10 is typically 20 to 30% too narrow, by our tests."], "values": {"r²SCAN_gap_without_the_coupling_eV": 2.49, "r²SCAN_gap_with_the_coupling_eV": 2.51, "valence_top_at": "Γ", "conduction_bottom_at": "zone-boundary point k = (0.5, 0.5, −0.5)", "valence_spin_splitting_meV": 0, "valence_spin_splitting_coefficient_α_eV_Å": 0, "conduction_spin_splitting_meV": 0, "conduction_spin_splitting_coefficient_α_eV_Å": 0}, "structure": {"cell": {"a": 12.804, "b": 7.005, "c": 11.581, "beta": 101.73}, "sites": [["N", "8f", 0.0601, 0.2366, 0.1536], ["H", "8f", 0.0487, 0.2546, 0.0646], ["H", "8f", 0.0341, 0.0638, 0.6616], ["H", "8f", 0.0812, 0.0805, 0.3666], ["H", "8f", 0.1401, 0.2152, 0.1809], ["H", "8f", 0.1416, 0.4452, 0.6085], ["H", "8f", 0.2166, 0.1416, 0.6925], ["Hg", "4e", 0, 0.5305, 0.25], ["C", "8f", 0.0005, 0.0718, 0.1845], ["C", "8f", 0.1889, 0.3597, 0.5604], ["C", "8f", 0.2064, 0.4246, 0.4517], ["C", "8f", 0.2312, 0.1876, 0.6077], ["S", "8f", 0.1522, 0.3554, 0.8929]], "relaxed_in": "r²SCAN+rVV10", "starting_structure": "a measured one from the Crystallography Open Database"}, "ground_state": {"method": "r²SCAN+rVV10", "program": "dft", "energy_above_hull_meV_per_atom": 149, "magnetic_order": "none"}, "notes_on_the_results": {"notes": ["Without the coupling, neither edge is a threefold level that lies clear of the other bands, so no split-off energy is given."]}, "run_times": {"this_property": ["r²SCAN single point, 2 runs (50 atoms): 7 s (24 k-points) and 16 s (100 k-points) on 16 vCPUs.", "r²SCAN single point with band energies, 2 runs (50 atoms, 24 k-points): 9 s (bands at 13 k-points) and 17 s (bands at 55 k-points) on 16 vCPUs (AMD EPYC).", "r²SCAN+SOC single point with band energies (50 atoms, 24 k-points, with a search for the band edges over many further k-points): 31 s on 16 vCPUs (AMD EPYC).", "Together these used 21 vCPU-minutes."]}}